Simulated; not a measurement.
{"material": "amorphous Sb₁₃Ge₉S₇₈", "family": "infrared chalcogenide glasses", "design": {"base": "S", "second": "Sb", "second_percent": 13, "third": "Ge", "third_percent": 9, "fourth": null, "fourth_percent": 0}, "nominal_atomic_percent": {"Ge": 9.0, "S": 78.0, "Sb": 13.0}, "method": "A learned potential (a NEP) cooled 6 melts of about 100 atoms (starting temperature 1200 K) at 0.7 K/ps, under 0.3 GPa, and another, PET-MAD, annealed them. r²SCAN+rVV10 then relaxed each glass's atoms and volume at 0 K. The melts were cooled under a load, which was chosen to bring six trial glasses near their measured densities. So fast a quench leaves more disorder than a real glass has, and the composition may really crystallise or unmix. The cells were relaxed in r²SCAN+rVV10 at one k-point, without spin, first by VASP and then more tightly by our DFT code, which moved a cell's atoms by up to 2.52 Å. The density, the neighbours, the spectrum and HSE06's levels are our DFT code's, of the cells as it left them. The moduli, the formation energy and any dielectric constant are VASP's, of the cells as VASP had left them. A cell counts as relaxed if no force is over 0.15 eV/Å. A learned potential proposes how the ions follow a strain or a field, and directions in which it slides are pinned. That can leave one cell's modulus a fifth too high. The moduli are Voigt's averages, an upper bound. Neighbours are counted within 0.4 Å of the sum of their covalent radii but not across four-membered rings, and their means are over the atoms. The mean bond length averages each kind of bond's median. The formation energy is from the elements' crystals and molecules, whose runs had their own cutoff and k-meshes, with no correction. The electrons' responses are plain r²SCAN's. The spectrum is our DFT code's, of independent electrons on a 2×2×2 mesh, with the empty bands raised by HSE06's shift. Tauc's line is fitted where α is 100,000 to 400,000 per cm. The index is at 1550 nm, from that spectrum alone. The index leaves out the defects' absorption, below the Tauc gap or under 0.25 eV in r²SCAN. From that cut up to the foot of the range of Tauc's fit, or to 0.2 eV above the cut if that is higher, ε₂ is capped by a curve of Tauc's form, (1 − cut/E)², which is scaled to meet the spectrum there, so that ε₂ falls to zero with no step. That shape is a choice. The index's standard error holds the cut and the cap still. A nearly gapless cell's index can be a fifth from the others'. The gap between a cell's HSE06 levels is left out where its gap at Γ in r²SCAN+rVV10 is under 0.25 eV, as such a cell may have a lower state with spin. In plain r²SCAN the mean gap of the cells whose HSE06 gaps are given is 0.74 eV at Γ, but 0.67 eV on the spectrum's mesh, so a gap at Γ can overstate a cell's band gap.", "check_against_measurements": {"summary": "Against measurements on chalcogenide films and glasses, this method's mean error, and its root-mean-square error in a change, were: density 3% low and 4% (32 cases, and 1 with no value); Young's modulus 14% low and 20% (32 cases); index 7% high and 11% (18 cases); dielectric constant κ 4% high and 24% (8 cases, and 2 with no value); Tauc gap 22% low and 29% (27 cases). Over amorphous materials of all sorts, they were 1% high and 2% for 50 bond lengths, and 1% high and 13% for 53 coordination numbers. Between like materials the Tauc gap did no better than predicting no change. There were too few cases to judge dielectric constant κ. No formation energy or thermal conductivity was compared. The check didn't have the cap on the spectrum, or our DFT code's relaxation, spectra and levels, so the errors with those are untested.", "properties": {"density": {"bar": "met", "least_change_taken_as_resolved": "10%"}, "Young's modulus": {"bar": "missed, with an error in a change of 20%, against a bar of 13% and 44% for predicting no change", "least_change_taken_as_resolved": "22%"}, "refractive index": {"bar": "missed, with an error in a change of 11%, against a bar of 3.5% and 22% for predicting no change", "least_change_taken_as_resolved": "13%"}, "mean bond length": {"bar": "missed, with an error in a change of 2.7% among films, against a bar of 2% and 22% for predicting no change", "least_change_taken_as_resolved": "4%"}, "mean coordination number": {"bar": "missed, with an error in a change of 13% (15% among films), against a bar of 10% and 69% for predicting no change", "least_change_taken_as_resolved": "17%"}}, "failed": {"Tauc gap, between like materials": "an error in a change of 29%, against a bar of 9% and 24% for predicting no change"}}, "density_g_per_cm3": {"mean": 2.845, "standard_error": 0.03, "cells": 6}, "youngs_modulus_gpa": null, "refractive_index": {"mean": 2.284, "standard_error": 0.02, "cells": 6}, "static_dielectric_constant": {"mean": 8.318, "standard_error": 0.201, "cells": 2}, "tauc_gap_ev": {"mean": 2.116, "standard_error": 0.051, "cells": 6}, "mean_coordination": {"mean": 2.327, "standard_error": 0.008, "cells": 6}, "mean_bond_length_angstrom": {"mean": 2.265, "standard_error": 0.003, "cells": 6}, "formation_energy_ev_per_atom": {"mean": -0.09, "standard_error": 0.003, "cells": 6}, "reuss_lower_bound_on_youngs_modulus_gpa": null, "neighbours": {"Ge": {"S": {"number": 4.0, "median_distance_angstrom": 2.235}}, "S": {"Ge": {"number": 0.462, "median_distance_angstrom": 2.235}, "S": {"number": 1.009, "median_distance_angstrom": 2.06}, "Sb": {"number": 0.526, "median_distance_angstrom": 2.488}}, "Sb": {"S": {"number": 3.154, "median_distance_angstrom": 2.488}}}, "spectrum": {"note": "Near and below the gap it includes the defect states that so fast a quench leaves. There one cell's transition can dominate, and so coarse a mesh can exaggerate it.", "photon_energy_ev": [1.1, 1.6, 2.1, 2.6, 3.1, 3.6, 4.1, 4.6, 5.1], "epsilon_2": [0.901, 0.686, 0.422, 0.891, 2.396, 4.139, 5.537, 6.211, 6.361]}, "each_cells_hse06_gap_between_levels_at_gamma_ev": [1.791, 0.57, 1.967, 0.449, 0.84, null], "hse06_shift_of_the_spectrum_ev": 0.557, "each_cells_refractive_index": [2.321, 2.3, 2.334, 2.287, 2.201, 2.256], "notes_on_the_results": {"why_null": "Values of youngs_modulus_gpa and reuss_lower_bound_on_youngs_modulus_gpa that aren't known to be sound are left out.", "remarks": ["Cell 2 gave no response to a field. As VASP had left it, its gap in r²SCAN is under 0.25 eV, which is too narrow for a finite field.", "Cell 4 gave no response to a field. As VASP had left it, its ε∞ was very uneven or far too large, as a level in the gap can make it, and is left out.", "HSE06's highest filled and lowest empty levels at Γ may be a defect's.", "HSE06's shift is how much further apart it puts the six levels on each side of the gap, on average, than r²SCAN does.", "Tauc's line is fitted to the cells' mean r²SCAN spectrum of independent electrons, raised by HSE06's shift, where α is 100,000 to 400,000 cm⁻¹.", "The cells that have a spectrum have a mean density of 2.845 g/cm³.", "The index depends on the place and the shape of its cut. With a linear ramp from 0.2 eV below the cut to 0.2 eV above it, in place of the cap, it would be 2.294."]}, "run_times": ["melt and quench on a learned NEP in LAMMPS, and an anneal on PET-MAD-S 1.6, 6 runs (97 to 103 atoms): 1,165 to 1,526 s each on 4 vCPUs (AMD EPYC).", "r²SCAN+rVV10 relaxation in our DFT code, 6 runs (97 to 103 atoms): 54 to 179 s each on 8 vCPUs (AMD EPYC).", "r²SCAN optical spectrum and HSE06 levels in our DFT code, 6 runs (97 to 103 atoms): 56 to 153 s each on 16 vCPUs (AMD EPYC, Intel Xeon)."]}